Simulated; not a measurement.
{"formula": "MgB12C2", "space_group": "C2/c", "property": "Seebeck coefficient against doping and temperature", "of": {"carriers": "electrons"}, "method": {"name": "Boltzmann equation at a constant relaxation time, on r²SCAN's bands with spin–orbit coupling", "program": "The DFT code and BoltzTraP2 26.3.1", "known_error": "In our only tests with gaps over 1 eV in r²SCAN, on three oxides and TiCoSb, whose gaps reach 2.2 eV, it fell short of all 14 measured coefficients, typically by a third."}, "notes": ["BoltzTraP2 interpolated the bands from 527 k-points that symmetry leaves distinct, and misses further points near the edges by about 1 meV.", "Each mass is that of one parabolic band with as many electrons and the same conductivity or Seebeck coefficient.", "The values without an axis are for grains of all orientations side by side. In so low a symmetry the axes are the conductivity's principal ones, which are found anew at each doping and temperature.", "While one sign of carrier conducts, the coefficient depends on how the relaxation time changes with energy, and not on its length. The second set of values has scattering in proportion to the density of states, which in doped crystals missed measurements by more, nearly always falling short, and sometimes had the wrong sign.", "Doping only moves the Fermi level in the static crystal's bands, which is crude at 10²¹ per cm³. Phonon drag and polarons are left out, and whether the crystal can be so doped or so heated isn't calculated.", "The remaining notes are on the crystal's structure and ground state.", "The gap in r²SCAN is typically 20 to 30% too narrow, by our tests."], "structure": {"cell": {"a": 7.243, "b": 8.759, "c": 7.239, "beta": 105.33}, "sites": [["Mg", "4e", 0, 0.1672, 0.25], ["B", "8f", 0.0752, 0.2529, 0.9786], ["B", "8f", 0.103, 0.083, 0.8523], ["B", "8f", 0.1026, 0.4239, 0.8534], ["B", "8f", 0.1303, 0.3611, 0.6201], ["B", "8f", 0.1312, 0.1442, 0.6184], ["B", "8f", 0.2283, 0.2504, 0.8254], ["C", "8f", 0.2471, 0.0406, 0.4977]], "relaxed_in": "r²SCAN", "starting_structure": "a calculated one from the Open Quantum Materials Database"}, "values": {"net_doping_per_cm3": [1e+18, 1e+19, 1e+20, 1e+21], "seebeck_coefficient_microvolt_per_K": {"300 K": [-394, -206, -101, -44], "600 K": [-538, -346, -194, -86], "900 K": [-637, -441, -263, -122]}, "seebeck_coefficient_with_scattering_by_density_of_states_microvolt_per_K": {"300 K": [-334, -150, -9, -21], "600 K": [-428, -234, -69, -35], "900 K": [-502, -306, -129, -53]}, "seebeck_coefficient_by_axis_microvolt_per_K": {"best conducting": {"300 K": [-400, -214, -111, -43], "600 K": [-552, -360, -204, -83], "900 K": [-646, -450, -268, -116]}, "second": {"300 K": [-388, -200, -92, -25], "600 K": [-518, -325, -171, -59], "900 K": [-605, -409, -231, -164]}, "third": {"300 K": [-389, -200, -90, -72], "600 K": [-539, -348, -210, -126], "900 K": [-670, -476, -303, -93]}}, "conductivity_over_relaxation_time_1e18_per_ohm_m_s": {"300 K": [0.066, 0.65, 5.7, 45], "600 K": [0.059, 0.58, 5.4, 43], "900 K": [0.052, 0.52, 5.0, 42]}, "conductivity_over_relaxation_time_by_axis_1e18_per_ohm_m_s": {"best conducting": {"300 K": [0.087, 0.87, 8.6, 74], "600 K": [0.085, 0.85, 8.3, 71], "900 K": [0.08, 0.79, 7.8, 67]}, "second": {"300 K": [0.078, 0.76, 6.1, 34], "600 K": [0.064, 0.62, 5.4, 31], "900 K": [0.05, 0.49, 4.5, 29]}, "third": {"300 K": [0.033, 0.32, 2.5, 26], "600 K": [0.028, 0.27, 2.5, 27], "900 K": [0.027, 0.26, 2.6, 29]}}, "fermi_level_above_the_conduction_band_bottom_eV": {"300 K": [-0.05, 0.02, 0.14, 0.35], "600 K": [-0.17, -0.05, 0.1, 0.33], "900 K": [-0.33, -0.15, 0.05, 0.31]}, "conductivity_mass_in_electron_masses": {"300 K": [0.43, 0.43, 0.49, 0.63], "600 K": [0.48, 0.48, 0.52, 0.65], "900 K": [0.54, 0.55, 0.57, 0.68]}, "seebeck_mass_in_electron_masses": {"300 K": [0.46, 0.47, 0.79, 1.5], "600 K": [0.7, 0.73, 0.98, 1.5], "900 K": [1.0, 1.0, 1.2, 1.5]}, "highest_power_factor_over_relaxation_time_1e10_W_per_m_K2_s": {"300 K": 11, "600 K": 33, "900 K": 62}, "doping_at_that_power_factor_per_cm3": {"300 K": 4e+20, "600 K": 6e+20, "900 K": 1e+21}, "seebeck_coefficient_at_that_power_factor_microvolt_per_K": {"300 K": -74, "600 K": -107, "900 K": -124}, "with_a_coefficient_of_at_least_100_microvolt_per_K": {"highest_power_factor_over_relaxation_time_1e10_W_per_m_K2_s": {"300 K": 6.9}, "doping_at_that_power_factor_per_cm3": {"300 K": 1e+20}, "seebeck_coefficient_at_that_power_factor_microvolt_per_K": {"300 K": -100}}, "gap_of_these_bands_eV": 2.67}, "ground_state": {"method": "r²SCAN", "program": "dft", "energy_above_hull_meV_per_atom": 0, "magnetic_order": "none"}, "notes_on_the_results": {"notes": ["The bands have a gap of 2.67 eV, against a gap of 2.67 eV without spin–orbit coupling.", "Within 0.3 eV of their bottom, the conduction bands have minima at the zone-boundary point k = (0, 1, 0) (one valley) and at a point near k = (0, 0.53, 0) (2 valleys, 0.29 eV higher). Here k is in the reciprocal axes of the conventional cell. Valleys with a barrier of under 15 meV between them count as one.", "The highest power factor is sought among the dopings of 10¹⁷ to 10²¹ per cm³ that give the coefficient the carriers' own sign, and leave the Fermi level within 0.5 eV of the gap. At 300 K its coefficient is under 100 μV/K in size, so the carriers' own conduction of heat would leave a poor thermoelectric."]}, "run_times": {"this_property": ["r²SCAN+SOC single point with band energies, 3 runs (30 atoms, 45 k-points): from 23 s (bands at 56 k-points) to 84 s (bands at 242 k-points) on 16 vCPUs, summing to 2.6 min.", "BoltzTraP2, band interpolation and Boltzmann transport (30 atoms, 10 bands, 527 irreducible k-points): 6 s on 4 vCPUs (AMD EPYC).", "BoltzTraP2, band interpolation and search for valleys (30 atoms, 10 bands, 527 irreducible k-points): 4 s on 4 vCPUs (Intel Xeon).", "Together these used 42 vCPU-minutes."]}}